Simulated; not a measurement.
{"formula": "SrFe(AsO4)2", "space_group": "C2/m", "property": "surface energy and band edges", "of": {"face": "(1 0 0)", "termination": "O, with O at 0.58 Å and As at 1.12 Å beneath it as cut"}, "method": {"name": "r²SCAN+U (U = 2.5 eV on Fe) on a slab", "program": "dft", "known_error": "Magnets with a gap are untested, and on ten faces of other crystals ionisation energies were on average 0.8 eV too low in r²SCAN and 0.4 eV off in HSE06, and up to 1.7 and 1.1 too low. No slab in those tests had a U."}, "notes": ["The slab was started in the crystal's magnetic order, and no other was tried at the face.", "The moments are sizes, for each element's outermost atoms, however deep those lie. Each is within a sphere whose radius is about 0.4 of its atom's shortest bond, so a change in that bond at the face changes the value by that alone.", "The cut isn't flat, but goes round some atoms.", "The cut breaks 4.9 Fe–O (1.82 Å) and 4.9 Sr–O (2.54 Å) bonds per nm², for the two new faces together.", "In the slab's middle, the orbitals that have a U started from the crystal's own filling. Near its faces they went on from a thinner slab's, which had started from that too. The free atoms were slightly shaken. The outer ions' other fillings weren't searched, and one may lie lower.", "The slab is bare and stoichiometric. A learned potential (PET-OMat) chose its cut and starting positions, from which r²SCAN+U relaxed it, with its middle held. A reconstruction may have been missed.", "The remaining notes are on the crystal's structure and ground state.", "In our tests on oxides, the gap in r²SCAN with a U missed measured ones by 0.5 eV on average, and was about as often too wide as too narrow.", "r²SCAN+U can choose the wrong magnetic order, or give one to a crystal that really has none."], "caution": "Some of these results are doubtful; see the notes after them.", "values": {"surface_energy_J_per_m2": 0.57, "ionisation_energy_eV": 8.11, "electron_affinity_eV": 7.54, "gap_at_face_eV": 0.57, "tensile_surface_stress_averaged_over_directions_N_per_m": 0.7, "outer_atoms_move_out_from_slab_middle_A": {"O": 0.62}, "moment_within_spheres_of_topmost_atoms_μB": {"Fe": 3.85}, "their_moment_within_spheres_in_the_crystal_μB": {"Fe": 3.38}}, "structure": {"cell": {"a": 7.859, "b": 5.463, "c": 7.475, "beta": 95.24}, "sites": [["Sr", "2a", 0, 0, 0], ["Fe", "2c", 0, 0, 0.5], ["As", "4i", 0.3756, 0, 0.7147], ["O", "4i", 0.2323, 0, 0.5273], ["O", "4i", 0.3059, 0, 0.917], ["O", "8j", 0.0031, 0.2452, 0.3021]], "relaxed_in": "r²SCAN+U (U = 2.5 eV on Fe)", "starting_structure": "a guess, made by putting other elements into a structure that a learned potential had relaxed, and scaling its cell", "slab": {"atoms": 120, "thickness_A": 19.6, "surface_cell": {"a": 9.26, "b": 9.26, "gamma": 72.3}}}, "ground_state": {"method": "r²SCAN+U", "program": "dft", "energy_above_hull_meV_per_atom": 92, "magnetic_order": "antiferromagnetic"}, "notes_on_the_results": {"notes": ["Relaxing moves O atoms by up to 1.0 Å, so the values are of a face that has rearranged, and may no longer end as it was cut.", "A calculation of the band edges in HSE06 failed, since the slab's spins changed in one of its runs."]}, "run_times": {"this_property": ["The learned potential PET-OMat, first guess at the structure, which DFT may not use (24 atoms): 16 s on 4 vCPUs (AMD EPYC).", "The learned potential PET-OMat, screening and relaxations of candidate slabs, 6 runs: from 11 s (at most 96 atoms) to 14 min (at most 96 atoms, 11 faces) on 16 vCPUs (AMD EPYC), summing to 34 min.", "r²SCAN+U single point, 14 runs (spin-polarised): from 32 s (72 atoms, 4 k-points, cell with vacuum) to 71 min (168 atoms, 9 k-points, cell with vacuum) on 16 vCPUs, summing to 3.0 h.", "r²SCAN+U single point, 2 runs (spin-polarised, cell with vacuum): 17 min (144 atoms, 36 k-points) and 1.7 h (168 atoms, 25 k-points) on 32 vCPUs.", "r²SCAN+U relaxation in a fixed cell, 9 runs (spin-polarised): from 87 s (24 atoms, 144 k-points, 7 steps) to 40 min (96 atoms, 9 k-points, cell with vacuum, 29 steps) on 16 vCPUs, summing to 2.3 h.", "r²SCAN+U single point with band energies, 4 runs (spin-polarised): from 21 s (24 atoms, 72 k-points, bands at 1 k-point) to 29 min (168 atoms, 9 k-points, bands at 14 k-points, cell with vacuum) on 16 vCPUs, summing to 36 min.", "HSE06 single point with band energies (24 atoms, 45 k-points, bands at 5 k-points, spin-polarised): 2.7 min on 16 vCPUs (Intel Xeon).", "HSE06 single point, out of memory (120 atoms, 4 k-points, spin-polarised, cell with vacuum): 2.3 min on 16 vCPUs (Intel Xeon).", "HSE06 single point (72 atoms, 4 k-points, spin-polarised, cell with vacuum): 2.2 h on 32 vCPUs (AMD EPYC).", "Together these used 238 vCPU-hours.", "These runs were for 3 cuts of its faces together."]}}